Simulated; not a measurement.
{"formula": "VRu3Si2", "space_group": "P4/mmm", "property": "relaxed structure and formation energy", "method": {"name": "r²SCAN", "program": "dft", "known_error": "On magnetic metals in our tests, it missed measured formation enthalpies by 0.08 eV per atom and volumes by 2% on average. Its competing phases and elements may have used any of our builds. Put on one zero, their energies agreed within 0.13 meV per atom in nine of ten, but about one magnetic run in fifty ended in another state."}, "notes": ["A learned potential took the relaxation's first steps, and DFT finished it. No distortion of lower symmetry was looked for, except any that an order of spins or orbitals brings, so the crystal may be unstable against one.", "The hull is built from a list of measured and predicted phases of these elements, in the same method. Most of those were relaxed by a learned potential and then loosely by DFT, which in a few left the potential's cell as it was.", "In our tests the cohesive energies of 22 transition metals missed by 0.4 eV per atom on average, and a compound carries its elements' errors in proportion.", "The states at the Fermi level are averaged over about 0.1 eV.", "A label such as Ru1 counts that element's sites, in the structure's order.", "The formation energy is relative to bcc V, hcp Ru and diamond Si.", "Our list of phases has no other structure of this formula, so none was compared.", "r²SCAN can give a metal moments that are too large, or that the real one lacks, and can choose the wrong order."], "caution": "Some of these results are doubtful; see the notes after them.", "values": {"formation_energy_eV_per_atom": -0.585, "energy_above_hull_meV_per_atom": 63, "cohesive_energy_eV_per_atom": 6.07, "band_gap_eV": 0.0, "states_at_fermi_level_per_eV_per_atom": 0.36, "unenhanced_sommerfeld_coefficient_mJ_per_K2_per_mol_of_atoms": 0.85, "density_g_per_cm3": 8.94, "volume_Å3_per_atom": 12.71, "magnetic_order": "ferromagnetic", "kind_of_order_is_decided_in_this_method": false, "net_moment_μB_per_formula_unit": 1.15, "dimensions_of_bonding": 3, "is_polar": false, "nearest_neighbours_Å": {"Ru–Si": 2.49, "V–Ru": 2.61}, "neighbours": {"V": "8 Ru at 2.61 Å, 4 V at 2.92 Å and 2 Si at 2.99 Å", "Ru1": "8 Si at 2.54 Å and 6 Ru (2 at 2.87 and 4 at 2.92 Å)", "Ru2": "4 Si at 2.49 Å, 4 V at 2.61 Å and 6 Ru (1 at 2.87, 4 at 2.92 and 1 at 3.19 Å)", "Si": "8 Ru (4 at 2.49 and 4 at 2.54 Å), 5 Si (4 at 2.92 and 1 at 2.95 Å) and 1 V at 2.99 Å"}, "lowest_mixture_of_other_formulas": [{"formula": "Ru2VSi", "space_group": "Fm-3m", "share_of_atoms": 0.667, "formation_energy_eV_per_atom": -0.643, "structure_is_from": "the Materials Project"}, {"formula": "RuSi", "space_group": "P2_13", "share_of_atoms": 0.333, "formation_energy_eV_per_atom": -0.66, "structure_is_from": "the Materials Project"}], "energy_above_that_mixture_meV_per_atom": 63}, "structure": {"cell": {"a": 2.921, "c": 8.937}, "sites": [["V", "1a", 0, 0, 0], ["Ru", "1d", 0.5, 0.5, 0.5], ["Ru", "2h", 0.5, 0.5, 0.1785], ["Si", "2g", 0, 0, 0.335]], "relaxed_in": "r²SCAN", "before_relaxation": {"source": "a calculated one from the Alexandria database", "space_group": "P4/mmm", "cell": {"a": 2.94, "c": 9.015}, "sites": [["V", "1a", 0, 0, 0], ["Ru", "1d", 0.5, 0.5, 0.5], ["Ru", "2h", 0.5, 0.5, 0.1776], ["Si", "2g", 0, 0, 0.3353]]}}, "notes_on_the_results": {"notes": ["The magnetic order is undecided, since the lowest states are too close to rank with confidence."]}, "run_times": {"relaxation_and_ground_state": ["The learned potential PET-OMat, first guess at the structure, which DFT may not use (6 atoms): 9 s on 4 vCPUs (AMD EPYC).", "r²SCAN single point, 9 runs: from 5 s (6 atoms, 128 k-points, spin-polarised) to 24 s (12 atoms, 392 k-points, spin-polarised, light settings) on 4 vCPUs (AMD EPYC), summing to 99 s.", "r²SCAN single point, 7 runs (spin-polarised): from 11 s (12 atoms, 400 k-points, light settings) to 36 s (24 atoms, 288 k-points) on 16 vCPUs (AMD EPYC), summing to 2.2 min.", "r²SCAN relaxation, 5 runs (spin-polarised): from 6 s (6 atoms, 486 k-points, 5 steps) to 72 s (24 atoms, 288 k-points, 6 steps) on 16 vCPUs (AMD EPYC), summing to 2.8 min.", "r²SCAN single point, 2 runs (12 atoms, spin-polarised, light settings): 33 s (294 k-points) and 40 s (400 k-points) on 4 vCPUs (AMD EPYC).", "r²SCAN single point with band energies (6 atoms, 1,152 k-points, bands at 256 k-points, spin-polarised): 11 s on 16 vCPUs (AMD EPYC).", "Together these used 95 vCPU-minutes."]}}